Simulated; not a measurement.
{"formula": "Cd2SiAs4", "space_group": "Pnma", "property": "point defect", "of": {"defect": "P on As's site", "site": ["As", "8d", 0.0389, -0.005, 0.673]}, "method": {"name": "HSE06 supercell at one k-point, with the atoms held where r²SCAN left them after a search in PBEsol, and corrected for its size", "program": "VASP 6.6.1, with our DFT code for the band gap and the permittivities, and pydefect 0.10.1 for the correction"}, "notes": ["VASP then ran HSE06 on one of the defect's structures and on the perfect cell, with the atoms held. Those are the states that were stable in r²SCAN or might become so, and the hybrid hasn't tested any other charge. The valence-band top is the perfect cell's highest level, moved by r²SCAN's step from its k-point to the true top, and the gap of 0.8 eV is HSE06's by our DFT code.", "An electron that might trap itself beside it wasn't sought. Only the nearest neighbours are listed, so longer bonds may be left out."], "values": {"host_band_gap_eV": 0.77, "stable_charges": [0], "transition_levels": []}, "structure": {"cell": {"a": 7.279, "b": 7.362, "c": 12.652}, "sites": [["Cd", "8d", 0.0986, 0.0158, 0.13], ["Si", "4c", 0.4187, 0.25, 0.9195], ["As", "4c", 0.1049, 0.25, 0.9625], ["As", "4c", 0.1099, 0.25, 0.4264], ["As", "8d", 0.0389, -0.005, 0.673]], "relaxed_in": "r²SCAN", "starting_structure": "a guess, made by putting other elements into another crystal's structure, and relaxing or resizing it with learned potentials"}, "ground_state": {"method": "r²SCAN", "program": "our DFT code", "energy_above_hull_meV_per_atom": 6, "magnetic_order": "none"}, "notes_on_the_results": {"notes": ["Charges from +2 to −2 were calculated, in a supercell of 56 atoms whose images lie 10.4 Å apart. There, at one mean-value k-point, away from Γ, VASP relaxed 17 defect structures with PBEsol, and then, with r²SCAN, the best at each charge that the defect held. A relaxation stops, often at its first step in the second functional, once it is predicted to gain under 4 meV more in the first or 8 meV in the second, and that gain is counted. One that runs out of steps may have up to 50 meV left. The size correction (after Kumagai and Oba) uses a static permittivity of 15.3 to 17.7 by axis. Of three sites it is on the one that is lowest at a charge of 0, by 0.04 and 0.06 eV in PBEsol. Its other charges were started only there, and on another site its levels may differ.", "The defect is neutral at every Fermi level, with no level found in the gap. No positive state was found to be stable in the gap. No negative state was found to be stable in the gap.", "Counting from the valence-band top, the study from r²SCAN's energies, in the same gap, has no level in the gap.", "At a charge of 0, it has 1 Si at 2.27 Å, 1 As at 2.35 Å and 2 Cd at 2.63 Å, where As had 1 Si at 2.38 Å, 1 As at 2.45 Å and 2 Cd at 2.69 Å.", "The remaining notes are on the crystal's structure and ground state.", "At its size, the gap in r²SCAN is typically 20 to 40% too narrow, by our tests, and can be under half the real one."], "on_the_method": {"known_error": "This sort of defect wasn't checked systematically, but donors' levels deeper than 0.1 eV were 0.3 eV from measured ones on average, and anion vacancies' 0.5 eV."}}, "run_times": {"this_property": ["Our DFT code, r²SCAN single point (28 atoms, 18 k-points): 19 s on 4 vCPUs (Intel Xeon).", "Our DFT code, HSE06 single point with band energies (28 atoms, 24 k-points, bands at 4 k-points): 5.4 min on 32 vCPUs (Intel Xeon).", "Our DFT code, r²SCAN single point with band energies (28 atoms, 32 k-points, bands at 4 k-points): 17 s on 16 vCPUs (Intel Xeon).", "Our DFT code, r²SCAN DFPT Γ-point phonons, permittivity and Born charges with their ground state (28 atoms, 36 k-points, 144-point k-mesh for the density and further k-points of its own for the field's response): 10 min on 16 vCPUs (Intel Xeon).", "pydefect, finite-size charge corrections, 12 runs: 2 to 3 s each on 4 vCPUs (AMD EPYC), summing to 26 s.", "Its runs, timed or not, include those on the perfect crystal, and the semilocal search for the defect's structures."]}}